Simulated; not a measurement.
{"formula": "CdSnAs2", "space_group": "I-42d", "property": "a calculation that gave no result", "of": "the electronic and static permittivities, Born charges and optical vibrations at Γ", "method": {"name": "the dielectric response, starting from the crystal as relaxed in PBE0", "program": "our DFT code", "in_general": "Perturbation theory gives the electronic permittivity and, except in most magnets, the Born charges. Where it can't take the ground state's functional, another stands in. Harmonic vibrations give the ions' part. Against measurements, r²SCAN's electronic permittivity was typically 5% off (HSE06's 2%), at worst 31% high or 66% low, and the top frequency 3%. Across 120 crystals, r²SCAN's static permittivity was typically 4% off below 20, and 21% above. Our DFT code gives the electrons' response and force constants. A repeat uses VASP. Our own scripts take slopes where runs give only forces or Berry phases, impose symmetry and sum rules, find the modes, and apply Gonze and Lee's formulas."}, "notes": ["Its times may leave out other runs that it had begun."], "structure": {"cell": {"a": 6.138, "c": 12.012}, "sites": [["Cd", "4a", 0, 0, 0], ["Sn", "4b", 0, 0, 0.5], ["As", "8d", 0.2559, 0.25, 0.125]], "relaxed_in": "PBE0", "starting_structure": "a calculated one from the Materials Project"}, "notes_on_the_results": {"notes": ["The electrons, or their response, did not reach self-consistency."]}, "run_times": {"this_calculation": ["Our DFT code, PBE0 DFPT Γ-point phonons with their ground state, stopped by an error, 2 runs (8 atoms, 3×3×3 k-mesh): 81 to 97 s each on 16 vCPUs (Intel Xeon)."]}}